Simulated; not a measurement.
{"material": "amorphous C₅₀Si₅₀ at 2.539 g/cm³", "family": "covalent amorphous films", "design": {"base": "Si", "second": "C", "second_percent": 50, "third": null, "third_percent": 0, "fourth": null, "fourth_percent": 0, "packing": 98}, "nominal_atomic_percent": {"C": 50.0, "Si": 50.0}, "method": "One cell of this glass, which learned potentials quenched from the melt and DFT then relaxed. One cell's values scatter about the glass's. Springs hindered gas molecules from forming while it was hot, and where there is Si they also hinder any O from bonding to C or H. The density is an input. So fast a quench leaves far more dangling bonds than a real film has, and the composition may really crystallise or unmix. VASP then calculated the cells in r²SCAN+rVV10 at one k-point, without spin. A cell counts as relaxed if no force is over 0.15 eV/Å. A learned potential proposes how the ions follow a strain or a field, and directions in which it slides are pinned. That can leave one cell's modulus a fifth too high. The moduli are Voigt's averages, an upper bound. Neighbours are counted within 0.4 Å of the sum of their covalent radii but not across four-membered rings, and their means are over the atoms other than hydrogen. The mean bond length averages each kind of bond's median, and leaves out bonds to hydrogen. The formation energy is from the elements' crystals and molecules, whose runs had their own cutoff and k-meshes, with no correction. The electrons' responses are plain r²SCAN's. The spectrum is of independent electrons on a finer mesh, with the empty bands raised by HSE06's shift. The index is at 633 nm, from ε∞ in a finite field, with that spectrum's dispersion. A defect's absorption can pull a cell's index below √ε∞.", "check_against_measurements": {"summary": "Against measurements on deposited films, at their measured densities, this method's mean error, and its root-mean-square error in a change, were: Young's modulus 15% high and 31% (9 cases, and 4 with no value); index 31% high and 76% (10 cases, and 7 with no value); dielectric constant κ 4% low and 23% (13 cases, and 1 with no value). Over amorphous materials of all sorts, they were 1% high and 2% for 50 bond lengths, and 1% high and 13% for 53 coordination numbers. The index did no better than predicting no change. No formation energy or thermal conductivity was compared.", "properties": {"Young's modulus": {"bar": "missed, with an error in a change of 31%, against a bar of 22% and 143% for predicting no change", "least_change_taken_as_resolved": "37%"}, "dielectric constant κ": {"bar": "missed, with an error in a change of 23%, against a bar of 15% and 40% for predicting no change", "least_change_taken_as_resolved": "27%"}, "mean bond length": {"bar": "missed, with an error in a change of 2.7% among films, against a bar of 2% and 22% for predicting no change", "least_change_taken_as_resolved": "4%"}, "mean coordination number": {"bar": "missed, with an error in a change of 13% (15% among films), against a bar of 10% and 69% for predicting no change", "least_change_taken_as_resolved": "17%"}}, "failed": {"refractive index": "an error in a change of 76%, against a bar of 3.5% and 18% for predicting no change"}}, "atoms_in_the_cell": {"C": 50, "Si": 50}, "density_g_per_cm3": 2.539, "youngs_modulus_gpa": 233.758, "mean_coordination": 3.86, "mean_bond_length_angstrom": 1.936, "formation_energy_ev_per_atom": 0.216, "pressure_gpa": -13.947, "static_dielectric_constant": 11.973, "refractive_index": 2.829, "bulk_modulus_gpa": 102.266, "shear_modulus_gpa": 104.446, "electronic_dielectric_constant": 7.258, "hse06_gap_between_levels_at_gamma_ev": 1.389, "failures": [], "structure_from_the_learned_potential": {"cubic_cell_side_angstrom": 10.945, "positions_angstrom": {"C": [[1.862, 4.788, 7.717], [3.98, 9.644, 8.081], [6.046, 2.463, 6.54], [0.838, 1.75, 0.897], [4.445, 9.224, 0.281], [8.105, 3.958, 5.04], [2.66, 0.29, 10.65], [3.208, 2.995, 5.559], [0.692, 1.015, 3.876], [9.139, 2.614, 2.436], [5.908, 7.021, 1.203], [4.418, 8.031, 3.671], [0.311, 2.21, 9.042], [9.626, 8.588, 3.537], [5.553, 10.527, 5.338], [5.258, 1.25, 9.514], [7.31, 10.103, 10.751], [3.808, 3.161, 1.244], [3.768, 6.909, 6.259], [8.498, 1.67, 10.347], [8.848, 3.92, 7.792], [0.109, 2.808, 5.922], [4.535, 3.919, 9.143], [1.455, 7.197, 3.928], [6.957, 7.139, 4.609], [6.258, 5.421, 7.118], [8.068, 0.568, 7.902], [5.992, 2.102, 3.522], [2.499, 9.69, 5.363], [10.768, 10.629, 6.666], [4.026, 6.62, 9.337], [8.515, 0.771, 4.764], [3.208, 6.402, 1.571], [8.421, 5.642, 2.54], [9.66, 10.65, 1.81], [0.297, 7.527, 0.686], [3.538, 0.322, 2.617], [10.42, 10.152, 9.765], [7.227, 5.694, 9.835], [6.568, 3.711, 0.823], [5.387, 4.786, 3.581], [10.311, 6.439, 9.088], [10.711, 5.918, 5.831], [6.648, 9.886, 2.808], [1.373, 7.985, 7.964], [1.589, 9.395, 2.223], [3.074, 2.224, 6.856], [1.617, 4.71, 10.698], [9.944, 4.262, 0.405], [0.957, 4.249, 3.112]], "Si": [[7.041, 5.646, 0.715], [5.659, 6.556, 5.95], [9.958, 4.322, 2.3], [4.319, 7.299, 0.152], [0.574, 6.238, 7.604], [1.186, 5.501, 4.525], [7.221, 3.921, 6.728], [3.036, 7.944, 4.786], [1.345, 2.773, 4.436], [5.346, 0.342, 3.443], [0.965, 9.243, 6.457], [2.94, 4.98, 9.274], [1.299, 2.869, 7.492], [2.066, 10.589, 3.664], [5.058, 3.067, 4.928], [3.357, 7.869, 8.011], [3.934, 10.396, 6.424], [8.364, 2.996, 0.696], [4.151, 10.529, 9.704], [2.841, 5.075, 6.117], [5.084, 2.974, 10.635], [0.16, 8.242, 9.645], [2.513, 4.645, 1.398], [8.976, 10.755, 0.068], [4.688, 2.382, 7.958], [3.052, 10.047, 1.21], [5.915, 8.847, 4.198], [8.422, 7.227, 3.514], [2.78, 1.564, 1.205], [10.42, 0.965, 5.39], [8.491, 10.277, 3.302], [0.452, 3.215, 10.704], [7.068, 0.733, 6.175], [9.698, 10.638, 8.045], [0.88, 0.667, 10.189], [8.708, 5.449, 8.931], [5.638, 5.493, 8.856], [9.766, 4.222, 6.05], [5.429, 3.398, 2.293], [7.959, 2.359, 3.901], [6.249, 9.164, 0.982], [10.694, 9.039, 1.932], [10.931, 5.817, 10.784], [10.597, 1.301, 2.264], [7.189, 5.208, 3.956], [7.043, 0.588, 9.6], [10.848, 7.733, 4.905], [9.264, 2.256, 8.723], [1.773, 7.513, 2.091], [4.751, 6.56, 2.687]]}}, "structure_relaxed_by_dft": {"cubic_cell_side_angstrom": 10.945, "positions_angstrom": {"C": [[1.751, 4.804, 7.826], [3.98, 9.641, 8.113], [6.023, 2.487, 6.503], [0.86, 1.745, 0.889], [4.471, 9.217, 0.295], [8.12, 3.999, 4.996], [2.683, 0.298, 10.627], [3.152, 2.676, 5.428], [0.693, 0.994, 3.859], [9.149, 2.597, 2.426], [5.918, 7.011, 1.247], [4.669, 7.533, 4.249], [0.279, 2.226, 9.022], [9.792, 8.61, 3.493], [5.661, 10.48, 5.378], [5.269, 1.287, 9.493], [7.302, 10.119, 10.771], [3.84, 3.154, 1.237], [3.324, 7.039, 6.503], [8.498, 1.671, 10.348], [8.772, 4.0, 7.745], [0.086, 2.83, 5.896], [4.49, 3.947, 9.121], [1.491, 7.181, 3.905], [7.323, 7.16, 4.393], [5.935, 5.462, 6.94], [8.089, 0.642, 7.901], [6.044, 2.041, 3.492], [2.561, 9.71, 5.353], [10.797, 10.682, 6.689], [3.936, 6.645, 9.393], [8.536, 0.767, 4.762], [3.255, 6.409, 1.647], [8.509, 5.601, 2.388], [9.673, 10.652, 1.795], [0.326, 7.53, 0.694], [3.596, 0.304, 2.621], [10.41, 10.175, 9.782], [7.132, 5.762, 9.747], [6.589, 3.7, 0.756], [5.48, 4.721, 3.519], [10.23, 6.48, 9.141], [10.759, 5.948, 5.821], [6.646, 9.796, 2.841], [1.24, 8.065, 8.079], [1.657, 9.394, 2.217], [3.021, 2.43, 6.803], [1.619, 4.714, 10.748], [9.952, 4.228, 0.357], [1.032, 4.212, 3.093]], "Si": [[7.046, 5.636, 0.677], [5.007, 6.543, 5.875], [9.972, 4.285, 2.248], [4.324, 7.284, 0.211], [0.488, 6.307, 7.676], [1.195, 5.479, 4.475], [7.137, 4.004, 6.637], [2.951, 7.935, 4.863], [1.338, 2.716, 4.416], [5.417, 0.265, 3.462], [0.963, 9.267, 6.487], [2.894, 4.994, 9.34], [1.21, 2.93, 7.482], [2.108, 10.606, 3.645], [5.068, 2.985, 4.858], [3.168, 7.939, 8.168], [4.109, 10.136, 6.396], [8.377, 2.993, 0.68], [4.191, 10.556, 9.715], [2.642, 5.339, 6.312], [5.084, 3.001, 10.607], [0.081, 8.278, 9.669], [2.524, 4.631, 1.454], [8.976, 10.775, 0.064], [4.702, 2.443, 7.943], [3.082, 10.065, 1.189], [6.191, 8.642, 4.301], [8.64, 7.226, 3.249], [2.799, 1.565, 1.191], [10.416, 0.975, 5.373], [8.529, 10.256, 3.307], [0.462, 3.211, 10.693], [7.115, 0.741, 6.179], [9.717, 10.665, 8.061], [0.881, 0.668, 10.181], [8.658, 5.471, 8.942], [5.516, 5.554, 8.798], [9.742, 4.24, 6.024], [5.498, 3.344, 2.25], [7.978, 2.363, 3.891], [6.274, 9.133, 0.992], [10.767, 9.085, 1.917], [10.927, 5.812, 10.801], [10.598, 1.292, 2.248], [7.275, 5.322, 3.929], [7.056, 0.611, 9.606], [10.904, 7.764, 4.89], [9.209, 2.284, 8.703], [1.789, 7.509, 2.076], [4.843, 6.409, 2.752]]}}, "run_times": ["melt and quenches on learned NEPs in LAMMPS, and an anneal on PET-MAD-S 1.6, 6 runs (100 atoms): 2,349 to 5,403 s each on 4 vCPUs (AMD EPYC, Intel Xeon).", "r²SCAN+rVV10 relaxation in VASP, 6 runs (100 atoms): 251 to 962 s each on 16 vCPUs (AMD EPYC, Intel Xeon).", "r²SCAN response to a field in VASP, 4 runs (100 atoms): 563 to 1,937 s each on 16 vCPUs (AMD EPYC, Intel Xeon).", "r²SCAN+rVV10 force constants in VASP, 4 runs (100 atoms): 459 to 807 s each on 16 vCPUs (AMD EPYC, Intel Xeon).", "r²SCAN+rVV10 elastic constants in VASP, 6 runs (100 atoms): 517 to 1,372 s each on 16 vCPUs (AMD EPYC, Intel Xeon).", "HSE06 levels in VASP, 4 runs (100 atoms): 65 to 117 s each on 16 vCPUs (AMD EPYC, Intel Xeon).", "r²SCAN optical spectrum in VASP, 4 runs (100 atoms): 262 to 390 s each on 16 vCPUs (AMD EPYC, Intel Xeon)."]}